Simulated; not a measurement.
{"formula": "KGa2Cl7", "space_group": "Pna2_1", "property": "effective masses", "method": {"name": "r²SCAN+rVV10 without spin–orbit coupling or phonons, as the bare bands' conductivity masses, averaged over each edge's carriers at 300 K", "program": "The DFT code and BoltzTraP2 26.3.1", "known_error": "We have no test on bands as narrow as its holes', whose masses depend strongly on the functional, and whose real carriers often hop as small polarons, while in our tests the electrons' masses of 12 semiconductors were 8% off HSE06's."}, "notes": ["A carrier's mass is the harmonic mean over directions.", "The distance to the next band is the least at one k-point, among the states within 0.1 eV of the edge.", "A density-of-states mass gives the effective density of states at 300 K, and can lie under the conductivity mass where a band isn't parabolic.", "The remaining notes are on the crystal's structure and ground state.", "The gap of a halide in r²SCAN+rVV10 is typically 25 to 35% too narrow, by our tests."], "caution": "The crystal's structure or ground state is in some doubt; see the notes after the results.", "values": {"electron_mass_mₑ": 0.64, "electron_masses_by_direction_mₑ": {"along c": 0.59, "along b": 0.63, "along a": 0.71}, "electron_density_of_states_mass_mₑ": 0.62, "effective_density_of_conduction_states_at_300_K_per_cm3": 1.2e+19, "conduction_bottom_at": "Γ", "distance_to_the_next_conduction_band_eV": 0.4, "hole_mass_mₑ": 20, "hole_masses_by_direction_mₑ": {"along b": 16, "along c": 18, "along a": 28}, "hole_density_of_states_mass_mₑ": 13, "effective_density_of_valence_states_at_300_K_per_cm3": 1.2e+21, "valence_top_at": "Γ", "distance_to_the_next_valence_band_eV": 0.0}, "structure": {"cell": {"a": 11.636, "b": 8.72, "c": 10.643}, "sites": [["K", "4a", 0.1151, 0.1197, 0], ["Ga", "4a", 0.1114, 0.6196, 0.1395], ["Ga", "4a", 0.1748, 0.0719, 0.3828], ["Cl", "4a", 0.0054, 0.8102, 0.1979], ["Cl", "4a", 0.0102, 0.1683, 0.3335], ["Cl", "4a", 0.0261, 0.4628, 0.0145], ["Cl", "4a", 0.1604, 0.8665, 0.4968], ["Cl", "4a", 0.2084, 0.5103, 0.2863], ["Cl", "4a", 0.2091, 0.5537, 0.7264], ["Cl", "4a", 0.2462, 0.7488, 0.0184]], "relaxed_in": "r²SCAN+rVV10", "starting_structure": "a calculated one from the Open Quantum Materials Database"}, "ground_state": {"method": "r²SCAN+rVV10", "program": "dft", "energy_above_hull_meV_per_atom": 0, "magnetic_order": "none"}, "notes_on_the_results": {"notes": ["The remaining notes are on the crystal's structure and ground state.", "Learned potentials relaxed some other structures of this formula and put them higher, and DFT didn't calculate them, so one may still be lower."]}, "run_times": {"this_property": ["r²SCAN+rVV10 single point with band energies, 7 runs (40 atoms, 12 k-points): from 13 s (bands at 1 k-point) to 3.3 min (bands at 320 k-points) on 16 vCPUs (AMD EPYC), summing to 12 min.", "BoltzTraP2, band interpolation and Boltzmann transport (40 atoms, 24 bands, 229 irreducible k-points): 9 s on 4 vCPUs (Intel Xeon).", "Together these used 3.2 vCPU-hours."]}}